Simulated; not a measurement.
{"property": "XPS core-level shifts at a defect", "host": "diamond", "formula": "C", "space_group": "Fd-3m", "defect": "As on a site of C next to B on a site of C", "symbol": "As_C–B_C(0)", "charge": 0, "series": ["Core-level shifts of As in diamond", "Core-level shifts of B in diamond", "Core-level shifts of the host's atoms around a guest on a site of C next to B on a site of C in diamond"], "method": "Every value is calculated by DFT, and not measured, in the plane-wave PAW program VASP 6.6.1. The cell has 216 sites, on a lattice from r²SCAN in our DFT code, with one mean-value k-point, a cutoff of 410 eV and the PAW files As_GW, B_GW and C. The start is the lowest state of this charge in an earlier search of many sites, shapes and spins, in r²SCAN and HSE06. Its relaxation is in the meta-GGA r²SCAN, as a closed shell. That state's bonds, charges and core levels are used to choose at most three atoms, within 5.5 Å of the defect. On that structure, r²SCAN, the screened hybrid HSE06 and the GGA PBEsol give each one's binding energy as the difference of two total energies (ΔSCF), without and with a whole core hole. Its electron leaves the cell, the valence electrons relax, and the atoms and the other core electrons are held. The hole has no spin, and there is no spin–orbit coupling. Such an energy holds a constant of the PAW file, so only its shift is given, from a reference in the same supercell. Our own code aligns each cell with the perfect one by its far atoms' core levels, and takes out the potential of a charged defect's images, as Kumagai and Oba's point charges (Phys. Rev. B 89, 195205) in the crystal's calculated static permittivity. The warm-ups start from neutral atoms' density, which in a charged cell draws a harmless warning from VASP's mixer (BRMIX).", "definitions": "A positive shift is to a higher binding energy. It's that between two peaks of one sample, with one Fermi level, in the limit of few defects. A defect that moves the Fermi level also moves all the peaks together, which isn't counted. A charged defect's own potential is counted, with no screening by free carriers or by a nearby defect of the other sign. The initial-state part is from the Kohn–Sham core level in the ground state, and the screening part is the rest, which is negative where the electrons screen the hole better than at the reference. The final state is the one that an SCF with a closed shell reached, and there are no satellites, widths or intensities. Few atoms lie beside a dilute defect, so a shift doesn't show that its peak could be seen. A small v is a vacancy.", "lab_check": "This method missed its lab check, whose mark was a mean miss of 25%. On 36 shifts of a host's atom with one or two known bonds changed, r²SCAN's mean miss was 0.63 eV, or 56% of the measured shifts' mean size (59% in HSE06 and 52% in PBEsol). Of the 34 that were measured at 0.3 eV or more, it gave 33 the right sign and 1 almost no shift, but it gave the smaller shift of Si–H in silicon the wrong sign. All are lines of O, C, Si, Ge or As, so no metal's line was checked, and none was measured at a lone defect in a bulk crystal. They are of the same bond at a surface, at an interface or in a film, where its strain, screening and charge differ. Our shift was too large in 13 of the 14 where our defect was charged (mostly O–H), and too small in 15 of the 22 where it was neutral. On 6 shifts between two forms of a guest, mostly in heavily doped or implanted samples, r²SCAN's mean miss was 2.55 eV (89%), with every sign right. Most of that miss is from two shifts in SiO₂ between forms of opposite charge, which it made about 2.5 times too large.", "known_error": "In our tests in r²SCAN, a cell about twice as large moved 35 shifts at 16 charged defects by a mean 0.02 eV (1.5% of their mean size) and at most 0.08, and 12 shifts at 6 neutral ones by a mean 0.04 eV (6%) and at most 0.15, at a deep defect in silicon. A cutoff of 600 eV with harder PAW files for the light elements moved 20 shifts by a mean 0.01 eV (0.7%). Like atoms' core levels in the perfect cells differ by up to 0.04 eV, and mostly by under 0.01, so a shift of under 0.1 eV means little. Searching 61 defects again, with three times the random moves, found a lower state at 7 of their 183 stable charges (4%).", "notes": ["With one k-point, atoms that should be alike beside a deep defect in silicon can differ in their places and shifts, and the most shifted of them is the one given. This host has shown the same error.", "This PAW file for As freezes the shallow 3d shell that holds the hole, which can put its shifts off, above all beside O or F. ", "In our test on one pair of gas molecules, the frozen core of this PAW file for B made the B 1s shift 7% larger than all-electron ΔSCF's in PySCF."], "lines": [{"line": "As 3d", "atom": "As1", "which": "the defect's own As", "neighbours_in_r²SCAN": "3 C at 1.77 Å and 1 B at 1.78 Å", "against": "the line of As_C(+1) in the same crystal", "shift_eV": {"r²SCAN": -1.85, "HSE06": -1.87, "PBEsol": -1.81}, "agreement_between_methods": "The three methods agree on the sign. They span 0.06 eV, or 3% of their mean size.", "parts_in_r²SCAN_eV": {"initial_state": -1.88, "screening": 0.03}, "alignment_and_images_included_in_r²SCAN_eV": -0.65, "reference_sites_in_r²SCAN": [{"neighbours": "4 C at 1.77 Å"}]}, {"line": "B 1s", "atom": "B2", "which": "the defect's own B", "neighbours_in_r²SCAN": "3 C at 1.55 Å and 1 As at 1.78 Å", "against": "the line of B_C(-1) in the same crystal", "shift_eV": {"r²SCAN": 1.06, "HSE06": 1.08, "PBEsol": 1.11}, "agreement_between_methods": "The three methods agree on the sign. They span 0.05 eV, or 5% of their mean size.", "parts_in_r²SCAN_eV": {"initial_state": 1.22, "screening": -0.16}, "alignment_and_images_included_in_r²SCAN_eV": 0.74, "reference_sites_in_r²SCAN": [{"neighbours": "4 C at 1.58 Å"}]}, {"line": "C 1s", "atom": "C3", "which": "the C whose bonds the defect changes most, or one of several such, which is on or near a site of its own, 1.5 Å from the nearest part of the defect", "neighbours_in_r²SCAN": "3 C at 1.51 to 1.54 Å and 1 B at 1.55 Å", "against": "the line of C in the perfect crystal", "shift_eV": {"r²SCAN": -1.14, "HSE06": -1.17, "PBEsol": -1.11}, "agreement_between_methods": "The three methods agree on the sign. They span 0.06 eV, or 5% of their mean size.", "parts_in_r²SCAN_eV": {"initial_state": -1.17, "screening": 0.03}, "alignment_and_images_included_in_r²SCAN_eV": 0.09, "reference_sites_in_r²SCAN": [{"neighbours": "4 C at 1.54 Å"}]}], "structure_in_r²SCAN": {"shape": "One As lies on a 4-fold site of C, with 3 C at 1.77 Å and 1 B at 1.78 Å. One B lies on a 4-fold site of C, with 3 C at 1.55 Å and 1 As at 1.78 Å. Those two atoms are 1.78 Å apart.", "largest_force_eV_per_Å": 0.01, "triplet_above_the_closed_shell_at_this_structure_and_k_point_eV": 4.88, "nearest_and_most_shifted_atoms": {"columns": "atom, x, y and z (Å from the defect's middle), and initial-state shift (eV; As 3d, B 1s and C 1s) from its own site in the perfect crystal, or for one of the defect's own atoms from its reference", "rows": ["As1 0.513 -0.513 0.513 -1.88", "B2 -0.513 0.513 -0.513 +1.22", "C3 -1.312 -0.548 -1.311 -1.17", "C4 0.548 1.312 -1.312 -1.17", "C5 -1.312 1.312 0.548 -1.16", "C6 1.552 0.478 1.553 -0.19", "C7 -0.478 -1.552 1.553 -0.19", "C8 1.553 -1.553 -0.478 -0.18", "C9 -2.173 2.173 -0.353 -0.26", "C10 -2.173 0.353 -2.173 -0.27", "C11 -0.353 2.173 -2.173 -0.27", "C12 -0.369 -1.427 -2.159 -0.06", "C13 1.427 0.370 -2.160 -0.06", "C14 -2.160 -1.427 -0.369 -0.06", "C15 1.428 2.160 -0.369 -0.06", "C16 -2.160 0.370 1.428 -0.06", "C17 2.356 -2.355 0.519 +0.29", "C18 2.355 -0.518 2.356 +0.29", "C19 0.518 -2.355 2.356 +0.29"]}, "references": {"As_C(+1)": "One As lies on a 4-fold site of C, with 4 C at 1.77 Å.", "B_C(-1)": "One B lies on a 4-fold site of C, with 4 C at 1.58 Å."}, "primitive_cell_Å": ["0.0000 1.7799 -1.7799", "-1.7799 -1.7799 0.0000", "0.0000 1.7799 1.7799"], "supercell_matrix": [[-3, 0, 3], [-3, 0, -3], [-3, -6, -3]], "nearest_image_Å": 10.7}, "run_times": ["r²SCAN relaxation in VASP, with core levels and a triplet's single point, 3 runs (216 atoms): 177 to 354 s each on 16 vCPUs (AMD EPYC).", "r²SCAN relaxation of the perfect cell in VASP, with core levels and Bader charges (216 atoms): 156 s on 16 vCPUs (AMD EPYC).", "r²SCAN single point in VASP, and its Bader charges in critic2 (216 atoms): 141 s on 16 vCPUs (AMD EPYC).", "r²SCAN single points without a core hole and with each, in VASP, from a semilocal warm-up, 4 runs (216 atoms): 105 to 500 s each on 16 vCPUs (AMD EPYC, Intel Xeon).", "HSE06 single point without a core hole, in VASP, from a semilocal warm-up, 4 runs (216 atoms): 299 to 424 s each on 16 vCPUs (AMD EPYC).", "HSE06 single point with a core hole, in VASP, from a semilocal warm-up, 6 runs (216 atoms): 284 to 508 s each on 16 vCPUs (AMD EPYC, Intel Xeon).", "PBEsol single points without a core hole and with each, in VASP, from a semilocal warm-up, 4 runs (216 atoms): 114 to 195 s each on 16 vCPUs (AMD EPYC, Intel Xeon).", "PBEsol single point without a core hole, in VASP, from a semilocal warm-up (216 atoms): 80 s on 16 vCPUs (AMD EPYC)."]}